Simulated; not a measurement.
{"formula": "SrSe", "space_group": "Fm-3m", "property": "the gap in a hybrid whose exact exchange follows the crystal's screening at every distance", "method": {"name": "a range-separated dielectric-dependent hybrid, starting from the crystal as relaxed in r²SCAN+rVV10", "program": "dft", "run_in": "DD-RSH-CAM with spin–orbit coupling", "in_general": "DD-RSH-CAM (Chen et al., 2018, Phys. Rev. Materials 2, 073803) has full exact exchange at short range, and at long range a share 1/ε∞, by r²SCAN. Elements beyond Ni bring spin–orbit coupling, except beside some lanthanides. Zero-point motion is omitted. On 37 semiconductors without O or Cu, at measured cells, its mean error was 0.16 eV, and plain HSE06's 0.22. Many oxides' gaps are 0.5 to 1 eV too wide. The DFT code gives the permittivity, the screening and the levels. Our own scripts fit the range, and find the band edges, taking levels between the k-mesh's points from a like hybrid of shorter range."}, "notes": ["The share at long range is the inverse of the electronic permittivity, which by perturbation theory in r²SCAN is 4.72."], "structure": {"cell": {"a": 6.242}, "sites": [["Sr", "4a", 0, 0, 0], ["Se", "4b", 0.5, 0.5, 0.5]], "relaxed_in": "r²SCAN+rVV10", "starting_structure": "a measured one from the Crystallography Open Database"}, "values": {"band_gap_by_DD-RSH-CAM_in_eV": 3.58, "excess_of_the_least_direct_gap_over_the_band_gap_by_DD-RSH-CAM_in_eV": 0.66, "electronic_permittivity_by_r²SCAN": 4.72, "inverse_range_of_the_screening_in_Å⁻¹": 1.21}, "notes_on_the_results": {"notes": ["The DFT code calculated the crystal as relaxed in r²SCAN+rVV10, with no atom moved, and made its orbitals self-consistent in the dielectric-dependent hybrid DD-RSH-CAM. Here its share of exact exchange falls from 100% at short range to 21.2% at long range, and the rest is PBE's. The share is half way down when two electrons are 0.39 Å apart.", "The inverse range, μ = 1.21 Å⁻¹, is fitted to the screening, as calculated at 258 wavevectors in the random-phase approximation on r²SCAN's bands.", "Band gap in DD-RSH-CAM, with spin–orbit coupling: 3.58 eV, indirect, from Γ to X. The least direct gap is 4.25 eV, at X. Without the coupling the band gap is 3.73 eV."]}, "run_times": {"this_calculation": ["r²SCAN DFPT permittivity and Born charges with their ground state (2 atoms, 5×5×5 k-mesh, 6×6×6 k-mesh for the field's response in a reduced basis): 19 s on 4 vCPUs (Intel Xeon).", "RPA@r²SCAN dielectric matrix at one q-point with its ground state (2 atoms, 2×2×2 k-mesh, 546 empty bands, 150 eV screening cutoff): 2 s on 4 vCPUs (AMD EPYC).", "DD-RSH-CAM single point (2 atoms, 5×5×5 k-mesh): 10 s on 16 vCPUs (Intel Xeon).", "DD-RSH-CAM's screened stand-in single point with band energies (2 atoms, 5×5×5 k-mesh, bands at 1 k-point): 6 s on 16 vCPUs (Intel Xeon).", "r²SCAN+SOC single point with band energies (2 atoms, 5×5×5 k-mesh, with a search for the band edges over many further k-points): 26 s on 4 vCPUs (Intel Xeon).", "DD-RSH-CAM+SOC single point (2 atoms, 5×5×5 k-mesh): 71 s on 16 vCPUs (Intel Xeon).", "DD-RSH-CAM's screened stand-in+SOC single point with band energies (2 atoms, 5×5×5 k-mesh, bands at 1 k-point): 16 s on 16 vCPUs (Intel Xeon).", "Together these used 31 vCPU-minutes."]}}